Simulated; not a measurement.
{"formula": "La2ZnVO6", "space_group": "P2_1/c", "property": "phonon spectrum", "method": {"name": "harmonic phonons by finite displacements in r²SCAN+U", "program": "The DFT code for the forces and phonopy 4.13 for the interpolation, with our own scripts for the force constants and sums", "known_error": "In our tests of r²SCAN on magnetic insulators, mostly with a U, the highest optical frequency at Γ, without any longitudinal shift, was typically 1% from the measured one and at worst 35% (17 crystals), and the entropy, which lacks the spins' part, up to 22% too low (4)."}, "notes": ["The force constants are from frozen waves at 8 distinct wavevectors, on a superlattice that is at least 11 Å across.", "Its magnetic state has less symmetry than its space group, as has any distortion that comes with it, which can split modes, and where it makes two kinds of one named point, the softer is listed.", "The LO–TO splitting is from Born charges and ε∞ found by perturbation theory with PBEsol+U, on the crystal as relaxed in PBEsol+U, with a U of 2.4 eV on V, so the longitudinal modes and the highest frequency are less sure than the rest.", "The sums over the modes are given whether or not the crystal survives to each temperature, and leave out anharmonicity, thermal expansion and the spins' part.", "An instability between the calculated wavevectors could be missed, as could a weak one to a uniform strain.", "The Debye temperature is that of a Debye spectrum with the same mean frequency, and can lie far from the usual one, which rests on the sound waves.", "The dispersion's lines are in the reciprocal axes of the conventional cell, and run from Γ up to the wave that doubles the primitive cell. A point with * is interpolated, which is least sure for the lowest branches, and can make a real mode imaginary. At ζ = 0 the longitudinal modes have their shift for that direction. The moments make some equivalent directions unlike. Each line is only one of those, and its indices don't say which.", "Wavevectors q are in the reciprocal axes of the conventional cell.", "The remaining notes are on the crystal's structure and ground state.", "r²SCAN+U can choose the wrong magnetic order, or give one to a crystal that really has none.", "A U can give moments to a compound with one d electron that really has none, as it does the metal SrVO₃, and VO₂, whose ions really pair."], "structure": {"cell": {"a": 5.573, "b": 5.636, "c": 9.528, "beta": 125.62}, "sites": [["La", "4e", 0.2385, 0.0376, 0.7495], ["Zn", "2a", 0, 0, 0], ["V", "2d", 0.5, 0, 0.5], ["O", "4e", 0.1792, 0.2063, 0.4587], ["O", "4e", 0.2502, 0.7199, 0.4561], ["O", "4e", 0.342, 0.015, 0.2651]], "relaxed_in": "r²SCAN+U (U = 1 eV on V)", "starting_structure": "a calculated one from the Alexandria database"}, "values": {"has_imaginary_modes": false, "highest_frequency_cm-1": 703, "optical_frequencies_at_gamma_cm-1": [77, 84, 99, 103, 106, 127, 139, 142, 143, 144, 153, 154, 155, 157, 160, 165, 178, 185, 195, 201, 210, 227, 227, 240, 246, 274, 292, 292, 294, 294, 306, 321, 336, 341, 359, 359, 366, 382, 399, 401, 408, 413, 431, 436, 440, 458, 461, 482, 493, 498, 506, 527, 543, 582, 621, 676, 703], "frequencies_at_zone_boundary_cm-1": {"q = (0, 0, 1/2)": [62, 62, 65, 65, 106, 106, 110, 110, 125, 125, 126, 126, 148, 148, 158, 158, 176, 176, 182, 182, 194, 194, 219, 219, 227, 227, 248, 248, 272, 272, 294, 294, 307, 307, 323, 324, 355, 355, 370, 370, 405, 405, 410, 410, 438, 438, 441, 441, 472, 472, 493, 493, 505, 505, 530, 530, 672, 672, 691, 691], "q = (1/2, 1/2, 1/2)": [64, 64, 83, 83, 94, 94, 100, 100, 104, 104, 137, 137, 141, 141, 163, 163, 172, 172, 201, 201, 210, 210, 225, 225, 242, 242, 243, 243, 265, 265, 280, 280, 297, 297, 321, 321, 334, 334, 367, 367, 400, 400, 408, 408, 430, 431, 456, 456, 487, 487, 508, 508, 527, 527, 553, 554, 601, 601, 686, 686], "q = (1/2, 0, 1/2)": [68, 68, 79, 79, 87, 87, 109, 110, 115, 115, 129, 129, 146, 146, 171, 171, 177, 177, 198, 198, 198, 198, 209, 209, 225, 225, 245, 245, 257, 258, 282, 282, 302, 302, 330, 331, 358, 359, 367, 367, 375, 376, 397, 397, 430, 430, 450, 451, 485, 486, 505, 505, 515, 515, 549, 549, 634, 634, 694, 694], "q = (0, 1/2, 0)": [72, 72, 76, 76, 95, 95, 105, 105, 116, 116, 122, 122, 146, 146, 184, 184, 189, 189, 194, 194, 207, 207, 214, 214, 225, 225, 245, 245, 272, 272, 281, 281, 304, 305, 336, 336, 352, 352, 371, 371, 385, 385, 398, 398, 435, 435, 441, 441, 467, 467, 499, 499, 521, 521, 548, 548, 631, 631, 691, 691], "q = (1/2, 1/2, 0)": [73, 73, 82, 82, 93, 93, 97, 97, 111, 111, 116, 117, 162, 162, 168, 168, 194, 194, 203, 203, 207, 207, 211, 211, 242, 242, 245, 245, 265, 265, 272, 272, 303, 304, 317, 317, 326, 326, 384, 384, 394, 394, 395, 395, 450, 450, 454, 455, 487, 487, 497, 497, 518, 518, 527, 527, 641, 641, 683, 683], "q = (1/2, 0, 0)": [74, 81, 82, 84, 90, 90, 99, 105, 108, 108, 109, 117, 163, 169, 176, 177, 180, 184, 189, 194, 197, 199, 210, 213, 214, 221, 236, 238, 265, 266, 274, 286, 310, 312, 316, 326, 338, 347, 364, 371, 386, 387, 392, 393, 423, 440, 453, 453, 482, 488, 498, 500, 506, 514, 517, 524, 665, 671, 686, 697], "q = (0, 1/2, 1/2)": [75, 75, 78, 78, 89, 89, 96, 97, 115, 115, 118, 118, 173, 173, 174, 174, 189, 189, 193, 194, 203, 203, 211, 211, 221, 221, 243, 243, 272, 272, 288, 288, 300, 300, 338, 338, 353, 353, 373, 373, 383, 383, 384, 385, 435, 435, 448, 448, 472, 472, 493, 493, 503, 504, 524, 524, 671, 671, 687, 687]}, "dispersion_cm-1": {"(ζ, 0, 0)": {"ζ = 0": [0, 0, 0, 77, 84, 99, 103, 106, 127, 139, 142, 143, 144, 153, 155, 157, 157, 163, 165, 178, 185, 198, 201, 226, 227, 240, 246, 273, 273, 291, 292, 294, 297, 312, 321, 336, 354, 359, 366, 377, 399, 401, 408, 413, 431, 435, 440, 458, 461, 482, 487, 493, 498, 506, 542, 582, 621, 626, 676, 703], "ζ = 1/4*": [53, 63, 74, 81, 94, 97, 103, 110, 111, 123, 128, 130, 150, 158, 162, 165, 166, 168, 180, 182, 191, 203, 210, 216, 221, 231, 243, 257, 274, 276, 283, 289, 297, 309, 326, 335, 338, 357, 365, 377, 389, 393, 396, 408, 431, 438, 442, 452, 467, 489, 495, 500, 503, 515, 525, 545, 642, 651, 687, 699], "ζ = 1/2": [74, 81, 82, 84, 90, 90, 99, 105, 108, 108, 109, 117, 163, 169, 176, 177, 180, 184, 189, 194, 197, 199, 210, 213, 214, 221, 236, 238, 265, 266, 274, 286, 310, 312, 316, 326, 338, 347, 364, 371, 386, 387, 392, 393, 423, 440, 453, 453, 482, 488, 498, 500, 506, 514, 517, 524, 665, 671, 686, 697]}, "(0, ζ, 0)": {"ζ = 0": [0, 0, 0, 77, 84, 99, 103, 106, 127, 139, 142, 143, 145, 153, 154, 155, 160, 165, 173, 178, 185, 195, 210, 226, 227, 238, 246, 272, 287, 292, 294, 294, 301, 306, 321, 339, 341, 359, 359, 382, 399, 401, 401, 413, 431, 436, 440, 446, 461, 471, 482, 493, 502, 527, 543, 582, 616, 621, 676, 703], "ζ = 1/4*": [43, 47, 61, 79, 92, 99, 104, 108, 125, 126, 127, 128, 145, 151, 166, 169, 171, 179, 179, 188, 190, 208, 211, 220, 227, 233, 242, 266, 273, 280, 292, 294, 300, 313, 328, 329, 342, 354, 366, 384, 386, 398, 406, 409, 428, 430, 441, 447, 459, 471, 484, 502, 511, 527, 542, 570, 621, 628, 680, 701], "ζ = 1/2": [72, 72, 76, 76, 95, 95, 105, 105, 116, 116, 122, 122, 146, 146, 184, 184, 189, 189, 194, 194, 207, 207, 214, 214, 225, 225, 245, 245, 272, 272, 281, 281, 304, 305, 336, 336, 352, 352, 371, 371, 385, 385, 398, 398, 435, 435, 441, 441, 467, 467, 499, 499, 521, 521, 548, 548, 631, 631, 691, 691]}, "(0, 0, ζ)": {"ζ = 0": [0, 0, 0, 77, 84, 99, 104, 106, 127, 139, 142, 143, 144, 153, 155, 157, 158, 165, 169, 178, 185, 201, 209, 226, 227, 240, 246, 273, 275, 291, 292, 294, 303, 307, 321, 336, 343, 359, 366, 379, 399, 401, 408, 413, 431, 436, 440, 458, 461, 469, 483, 493, 498, 506, 530, 582, 621, 673, 676, 703], "ζ = 1/4*": [36, 36, 65, 78, 81, 96, 107, 108, 120, 133, 135, 147, 147, 152, 156, 160, 164, 170, 174, 181, 183, 207, 209, 222, 229, 236, 239, 268, 271, 285, 288, 300, 301, 307, 325, 329, 345, 360, 368, 375, 401, 405, 408, 413, 430, 437, 440, 453, 461, 484, 487, 488, 498, 505, 528, 556, 648, 675, 681, 700], "ζ = 1/2": [62, 62, 65, 65, 106, 106, 110, 110, 125, 125, 126, 126, 148, 148, 158, 158, 176, 176, 182, 182, 194, 194, 219, 219, 227, 227, 248, 248, 272, 272, 294, 294, 307, 307, 323, 324, 355, 355, 370, 370, 405, 405, 410, 410, 438, 438, 441, 441, 472, 472, 493, 493, 505, 505, 530, 530, 672, 672, 691, 691]}}, "density_of_states": {"bin_width_cm-1": 40, "percent_of_modes": [0, 5, 12, 6, 12, 10, 7, 7, 6, 9, 4, 6, 8, 4, 0, 1, 2, 3]}, "mean_frequency_cm-1": 303, "mean_frequency_by_element_cm-1": {"La": 126, "Zn": 181, "V": 314, "O": 381}, "debye_temperature_of_the_mean_frequency_K": 582, "widest_gap_cm-1": 19, "branch_groups": [{"branches": 56, "range_cm-1": [0, 582], "kinetic_energy_percent": {"O": 58, "La": 21, "Zn": 11, "V": 10}}, {"branches": 4, "range_cm-1": [601, 703], "kinetic_energy_percent": {"O": 93}}], "zero_point_energy_meV_per_atom": 56.4, "vibrational_free_energy_meV_per_atom": {"50 K": 56, "100 K": 54, "200 K": 43, "298 K": 24, "600 K": -73, "1000 K": -258}, "vibrational_entropy_J_per_K_mol_atoms": {"50 K": 1.6, "100 K": 6.0, "200 K": 15.1, "298 K": 22.5, "600 K": 38.1, "1000 K": 50.4}, "isochoric_heat_capacity_J_per_K_mol_atoms": {"50 K": 3.6, "100 K": 9.4, "200 K": 16.9, "298 K": 20.4, "600 K": 23.6, "1000 K": 24.4}, "isochoric_specific_heat_at_298_K_J_per_g_K": 0.416, "mean_on_site_force_constant_N_per_m": {"La": 175, "Zn": 141, "V": 349, "O": 159}, "rms_displacement_along_one_axis_at_298_K_Å": {"La": 0.076, "Zn": 0.073, "V": 0.063, "O": 0.086}, "rms_displacement_along_one_axis_at_0_K_Å": {"La": 0.034, "Zn": 0.04, "V": 0.037, "O": 0.058}, "rms_displacement_by_axis_at_298_K_Å": {"La": {"a": 0.076, "b": 0.079, "c": 0.072}, "Zn": {"a": 0.073, "b": 0.074, "c": 0.071}, "V": {"a": 0.062, "b": 0.064, "c": 0.063}, "O": {"a": 0.084, "b": 0.089, "c": 0.083}}}, "ground_state": {"method": "r²SCAN+U", "program": "dft", "energy_above_hull_meV_per_atom": 1, "magnetic_order": "antiferromagnetic"}, "notes_on_the_results": {"notes": ["The optical frequencies at Γ are without the shift of the longitudinal modes, which takes none above the highest.", "The zone's boundary is listed only where a wave doubles the cell. The softest mode there has 73% of its kinetic energy on La and 12% on O, and moves the atoms mostly along b.", "The forces are those of its calculated antiferromagnetic order at 0 K."]}, "run_times": {"this_property": ["r²SCAN+U single point, 289 runs (spin-polarised): from 32 s (40 atoms, 4×4×4 k-mesh) to 7.4 min (80 atoms, 32 k-points) on 16 vCPUs, summing to 16 h.", "PBEsol+U single point, 3 runs (40 atoms, spin-polarised): from 7 s (16 k-points) to 22 s (90 k-points) on 16 vCPUs, summing to 48 s.", "PBEsol+U search for the lowest filling of the orbitals (40 atoms, 8 k-points, spin-polarised, light settings): 11 min on 4 vCPUs (Intel Xeon).", "PBEsol+U relaxation (40 atoms, 16 k-points, spin-polarised, 8 steps): 59 s on 16 vCPUs (Intel Xeon).", "PBEsol+U single point with band energies, 2 runs (40 atoms, 90 k-points, spin-polarised): 78 s (bands at 34 k-points) and 2.2 min (bands at 93 k-points) on 16 vCPUs (Intel Xeon).", "PBEsol+U DFPT permittivity and Born charges with their ground state (40 atoms, 48 k-points, further k-points of its own for the field's response, spin-polarised): 4.5 min on 16 vCPUs (Intel Xeon).", "phonopy, phonon spectrum and thermal properties from given force constants (20 atoms): 8 s on 4 vCPUs (AMD EPYC).", "phonopy, phonon density of states from given force constants (20 atoms): 4 s on 4 vCPUs (AMD EPYC).", "phonopy, phonon dispersion from given force constants (20 atoms): 2 s on 4 vCPUs (AMD EPYC).", "Together these used 257 vCPU-hours."]}}